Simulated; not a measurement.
{"formula": "NiSbAsO6", "space_group": "P-31c", "property": "magnetic ground state among collinear orders", "method": {"name": "r²SCAN+U (U = 2.4 eV on Ni)", "program": "dft", "known_error": "On oxides and halides with a U in our tests, it told rightly whether a magnet has a net moment or is an antiferromagnet in 158 of 184, missed measured ordered moments by 0.3 μB on average, and gave an order to 10 of 11 that really have none. Its competing phases and elements may have used any of our builds. Put on one zero, their energies agreed within 0.13 meV per atom in nine of ten, but about one magnetic run in fifty ended in another state."}, "notes": ["The moments are spins alone, and a site's is that within a sphere whose radius is about 0.4 of its atom's shortest bond.", "The values with spin–orbit coupling rest on a further run, with no atom moved and the spins started along c. All the others leave it out.", "In our tests on oxides of divalent Mn or Ni, the gap in r²SCAN with a U was mostly too narrow, by up to 1.8 eV."], "caution": "Some of these results are doubtful; see the notes after them.", "structure": {"cell": {"a": 4.982, "c": 8.853}, "sites": [["Ni", "2b", 0, 0, 0], ["Sb", "2c", "1/3", "2/3", 0.25], ["As", "2d", "2/3", "1/3", 0.25], ["O", "12i", 0.0215, 0.3665, 0.6335]], "relaxed_in": "r²SCAN+U (U = 2.4 eV on Ni)", "starting_structure": "a calculated one from the Alexandria database"}, "values": {"magnetic_order": "antiferromagnetic", "kind_of_order_is_decided_in_this_method": true, "net_moment_μB_per_formula_unit": 0.0, "site_moments_μB": {"Ni": [1.76, -1.76]}, "with_spin_orbit": {"sizes_of_spin_moments_μB": {"Ni": 1.76}}, "without_it_on_the_same_k_points": {"sizes_of_spin_moments_μB": {"Ni": 1.76}}, "list_of_orders": [{"order": "the ground state's order (spins opposed in all of the Ni–Ni pairs at 4.43 Å and none at 4.98 Å)", "energy_meV_per_magnetic_atom": -5.6}, {"order": "spins opposed in none of the Ni–Ni pairs at 4.43 Å and 2/3 at 4.98 Å", "energy_meV_per_magnetic_atom": -3.8}, {"order": "spins opposed in half of the Ni–Ni pairs at 4.43 Å and none at 4.98 Å", "energy_meV_per_magnetic_atom": -2.9}, {"order": "spins opposed in half of the Ni–Ni pairs at 4.43 Å and 2/3 at 4.98 Å", "energy_meV_per_magnetic_atom": -2.8}, {"order": "parallel spins", "energy_meV_per_magnetic_atom": 0}]}, "ground_state": {"method": "r²SCAN+U", "program": "dft", "energy_above_hull_meV_per_atom": 63}, "notes_on_the_results": {"notes": ["By their coarse meshes of k-points, the list's energies can be several meV off.", "Spins are opposed in all of the Ni–Ni pairs at 4.43 Å and in none at 4.98 Å. The spins form alternating (001) layers, 4.4 Å apart.", "This is the lowest state found from eight collinear starts. The list's distances and energies, per Ni, are from rougher runs with fewer k-points, on the structure relaxed from parallel spins. With the full k-points, and relaxed only where that promised a gain, this state lies 5.6 meV per Ni below parallel spins. Relaxing this order promised next to no gain, so its structure is the one to which the parallel start relaxed. The list leaves out further states, from −1.8 up."]}}